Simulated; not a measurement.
{"formula": "LaSnBi3", "space_group": "Pbcm", "property": "electric field gradients and quadrupole couplings", "method": {"name": "r²SCAN+rVV10", "program": "dft", "known_error": "In our tests on 74 crystals, 83 quadrupole couplings of various elements lay typically 10% from the measured ones, and within 25% four times in five, though small ones can be far off."}, "notes": ["The gradients are for atoms at rest. Vzz is the tensor's principal value of largest size. A coupling is the size of eQVzz/h, for the isotope's tabulated quadrupole moment Q (Stone, IAEA, INDC(NDS)-0833, 2021, and for Bi arXiv:2503.19488). A site's number counts its element's sites in the structure's order. The gradients are calculated with harder PAW data than usual, which can change the gradients at elements other than Bi by about a tenth.", "Spin–orbit coupling is left out, which can move the gradients at and beside Sn and Bi. In our tests it moved some heavy elements' by next to nothing, and Bi's in Bi₂Se₃ by over half."], "caution": "Some of these results are doubtful; see the notes after them.", "values": {"sites": {"La": {"Vzz_1e21_V_per_m2": -1.79, "asymmetry": 0.87, "isotope": "139La", "quadrupole_coupling_size_MHz": 8.91, "highest_NQR_line_MHz": 1.76}, "Sn": {"Vzz_1e21_V_per_m2": -7.31, "asymmetry": 0.88}, "Bi1": {"Vzz_1e21_V_per_m2": -74.0, "asymmetry": 0.06, "Vzz_axis": "along a", "isotope": "209Bi", "quadrupole_coupling_size_MHz": 755, "highest_NQR_line_MHz": 126}, "Bi2": {"Vzz_1e21_V_per_m2": 69.0, "asymmetry": 0.22, "Vzz_axis": "along a", "isotope": "209Bi", "quadrupole_coupling_size_MHz": 704, "highest_NQR_line_MHz": 117}, "Bi3": {"Vzz_1e21_V_per_m2": -39.9, "asymmetry": 0.65, "Vzz_axis": "at 70° to its shortest bond (to Bi)", "isotope": "209Bi", "quadrupole_coupling_size_MHz": 407, "highest_NQR_line_MHz": 65.4}}}, "structure": {"cell": {"a": 14.806, "b": 6.42, "c": 6.616}, "sites": [["La", "4d", 0.1756, 0.0029, 0.25], ["Sn", "4c", 0.3871, 0.25, 0], ["Bi", "4c", 0.0005, 0.25, 0], ["Bi", "4d", 0.2306, 0.5049, 0.25], ["Bi", "4d", 0.4056, 0.8063, 0.25]], "relaxed_in": "r²SCAN+rVV10", "starting_structure": "a calculated one from the Alexandria database"}, "ground_state": {"method": "r²SCAN+rVV10", "program": "dft", "energy_above_hull_meV_per_atom": 78, "magnetic_order": "none"}, "notes_on_the_results": {"notes": ["By Löwdin's projections, Bi1's p orbital along the axis of Vzz holds 1.32 electrons, and the two across it 1.00 each on average; Bi2's p orbital along the axis of Vzz holds 0.97 electrons, and the two across it 1.23 each on average; Bi3's p orbital along the axis of Vzz holds 1.14 electrons, and the two across it 0.97 each on average. These counts move charge from anions to cations, so they compare only between sites with like neighbours, and to about 0.03 electron. In our tests such counts followed large changes of a gradient, but not always those of about 10%.", "At La and Sn, a coarser mesh of k-points may change the gradient by up to a quarter, or by 0.04 × 10²¹ V/m² where it is small.", "Where the asymmetry is near 1, Vzz's sign and axis say little."]}, "run_times": {"this_property": ["r²SCAN+rVV10 single point with electric field gradients, 2 runs (20 atoms, 800 eV cutoff): 2.0 min (168 k-points) and 3.8 min (294 k-points) on 16 vCPUs (Intel Xeon).", "r²SCAN+rVV10 single point (20 atoms, 168 k-points): 94 s on 16 vCPUs (Intel Xeon).", "Together these used 2.0 vCPU-hours."]}}